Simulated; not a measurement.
{"property": "migration barrier of a dopant or an impurity", "host": "Al", "host_structure": "fcc", "guest": "H", "defect": "interstitial H", "definition": "The highest point of the lowest path that was found on which the guest can travel without end in at least one direction, counted from the defect's lowest form (a form is a relaxed local minimum). As for diffusion in equilibrium, the path needn't pass through that form, though a guest that starts there has to get out of it first. The guest may take a host atom's site while that atom stays beside it (within 3.3 Å for the lowest form, unless the path has a lower one, and about 4.7 Å on the way). It leaves out the energy to form the defect, and any trapping at others.", "method": "Plane-wave PAW DFT in our DFT code, on the host's r²SCAN lattice, with the supercell fixed and all atoms free. Forms were relaxed from many starts and joined by climbing-image elastic bands, in r²SCAN at 420 eV, in 108 sites with 3×3×3 k-points. In all it took 10 relaxations and 8 bands in r²SCAN. r²SCAN's barrier is from single points on the deciding structures, at 520 eV with 6×6×6 k-points. It has no spin polarisation. There is no zero-point, thermal, spin–orbit or added dispersion term.", "known_errors": "r²SCAN missed 13 measured barriers of H, C, N and O in elemental metals by 0.18 eV on average (at worst 0.60 too high). No compound was checked. The search can miss a lower form or path. A second one, with other random starts and twice the effort, moved 3 of 97 barriers by over 0.1 eV. VASP, on the same structures, came within 0.02 eV of 18 r²SCAN barriers of closed-shell defects in hosts with a gap, on average, and 0.11 at worst.", "migration_barrier_eV": {"r2SCAN": 0.21}, "r2SCAN_barrier_is_for_travel": "in all three dimensions", "directions": {"about": "These are r²SCAN's as relaxed, and those by extent count from form A. Directions and planes are in the conventional cell, and stand for their equivalents, which together may span more dimensions than one path does. All but the lowest had a lighter search, and so are upper bounds.", "r2SCAN_barriers_by_extent_of_travel_eV": {"in all three dimensions": 0.21}}, "path": {"about": "Structures and energies here are r²SCAN's as relaxed, before the final single points, and energies count from form A. A letter stands for all of a form's copies by symmetry, and a hop may be taken either way. Up to five of the lowest forms are listed, with those on the path. Other atoms than those named may lie well off their sites.", "forms": {"A": {"r2SCAN_energy_eV": 0.0, "is": "H between the sites. Nearest to the guest are 4 Al at 1.85 Å."}, "B": {"r2SCAN_energy_eV": 0.09, "is": "H between the sites. Nearest to the guest are 6 Al at 2.02 to 2.03 Å."}}, "hops": [{"hop": 1, "between": ["B", "A"], "largest_moves": "H by 1.7 Å", "r2SCAN_energies_along_it_eV": [0.09, 0.15, 0.21, 0.12, 0.0], "is_the_highest": true}], "a_sequence_of_hops_that_repeats": [1, 1], "at_the_highest_saddle": "Nearest to the guest are 3 Al at 1.78 Å."}, "r2SCAN_as_relaxed_by_sites_in_the_supercell_eV": {"108": 0.21}, "structures": {"about": "The cells are the host's r²SCAN ones. The atoms are those within 4.5 Å of the guest, in Å from it, as r²SCAN relaxed them. The saddle needn't lie beside the lowest form.", "space_group": "Fm-3m (225)", "conventional_cell_ang": [[3.992, 0.0, 0.0], [0.0, 3.992, 0.0], [0.0, 0.0, 3.992]], "supercell_ang": [[0.0, 0.0, 11.975], [11.975, 0.0, 0.0], [0.0, 11.975, 0.0]], "lowest_form": ["H 0.00 0.00 0.00", "Al -1.06 -1.07 -1.07", "Al -1.07 1.07 1.07", "Al 1.07 1.07 -1.07", "Al 1.07 -1.07 1.07", "Al -2.99 0.99 -0.99", "Al -2.99 -0.99 0.99", "Al -0.99 2.99 -0.99", "Al -0.99 0.99 -2.99", "Al -0.99 -2.99 0.99", "Al -0.99 -0.99 2.99", "Al 1.00 2.99 0.99", "Al 1.00 -0.99 -2.99", "Al 1.00 0.99 2.99", "Al 1.00 -2.99 -0.99", "Al 2.99 0.99 0.99", "Al 2.99 -0.99 -0.99", "Al -3.01 -1.01 -3.01", "Al -3.01 3.01 1.01", "Al -3.01 -3.02 -1.00", "Al -3.01 1.00 3.02", "Al -1.00 -3.02 -3.01", "Al -1.00 3.01 3.02", "Al 1.01 3.01 -3.01", "Al 3.02 3.01 -1.00", "Al 1.01 -3.02 3.02", "Al 3.02 1.00 -3.01", "Al 3.02 -3.02 1.00", "Al 3.02 -1.01 3.02"], "highest_saddle": ["H 0.00 0.00 0.00", "Al -0.54 1.60 0.55", "Al -0.54 -0.55 -1.60", "Al 1.60 -0.55 0.55", "Al -2.51 -0.50 0.50", "Al -0.50 -0.50 2.51", "Al -0.50 -2.51 0.50", "Al 1.53 1.52 -1.53", "Al -2.50 1.49 -1.49", "Al 1.49 1.49 2.50", "Al 1.49 -2.50 -1.49", "Al -0.50 3.49 -1.50", "Al -0.50 1.50 -3.49", "Al 1.50 3.49 0.50", "Al 3.49 1.50 0.50", "Al 1.50 -0.50 -3.49", "Al 3.49 -0.50 -1.50", "Al -2.50 1.50 2.50", "Al -2.50 -2.50 -1.50", "Al 1.50 -2.50 2.50", "Al -2.50 -2.50 2.50", "Al -2.52 3.51 0.51", "Al -0.50 3.51 2.52", "Al -2.52 -0.51 -3.52", "Al -0.50 -2.52 -3.52", "Al 3.52 -0.51 2.52", "Al 3.52 -2.52 0.51"]}, "warnings_in_any_run_including_those_set_aside": {"cutoff_below_recommended": "The cutoff of 420 eV is below the recommended 500 eV.", "neb_end_point": "The first end point is at least 0.084 eV higher than another geometry on the same side of the energy maximum, so the barrier from this end point is underestimated."}, "run_times": ["a stretch of the search, which is many r²SCAN relaxations and elastic bands, in our DFT code, 2 runs (109 atoms): 558 to 4,107 s each on 16 vCPUs (AMD EPYC).", "r²SCAN single point, at the higher cutoff and on the finer mesh, in our DFT code, 3 runs (109 atoms): 268 to 750 s each on 16 vCPUs (AMD EPYC, Intel Xeon)."]}